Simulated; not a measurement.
{"formula": "BaSrPdPt", "space_group": "Amm2", "property": "relaxed structure and formation energy", "method": {"name": "r²SCAN", "program": "our DFT code", "known_error": "On alloys and other crystals with few anions or none in our tests, it missed measured formation enthalpies by 0.05 eV per atom and volumes by 1.5% on average. Its competing phases and elements may have used any of our builds. Put on one zero, their energies agreed within 0.13 meV per atom in nine of ten, but about one magnetic run in fifty ended in another state."}, "notes": ["A learned potential took the relaxation's first steps, and DFT finished it. No distortion of lower symmetry was looked for, except any that an order of spins or orbitals brings, so the crystal may be unstable against one.", "The values with spin–orbit coupling rest on a further run, with no atom moved. All the others leave it out. In our tests on six compounds, our DFT code and VASP differed by 0.01 eV per atom on average in the coupling's effect on the formation energy.", "The hull is built from a list of measured and predicted phases of these elements, in the same method. Most of those were relaxed by a learned potential and then loosely by DFT, which in a few left the potential's cell as it was.", "In our tests the cohesive energies of 22 transition metals missed by 0.4 eV per atom on average, and a compound carries its elements' errors in proportion.", "Our list of phases has no other structure of this formula, so none was compared."], "caution": "Some of these results are doubtful; see the notes after them.", "structure": {"cell": {"a": 4.598, "b": 4.307, "c": 11.438}, "sites": [["Ba", "2a", 0, 0, 0], ["Sr", "2b", 0.5, 0, 0.278], ["Pd", "2b", 0.5, 0, 0.5745], ["Pt", "2a", 0, 0, 0.7159]], "relaxed_in": "r²SCAN", "before_relaxation": {"source": "a calculated one from the Alexandria database", "space_group": "Amm2", "cell": {"a": 4.612, "b": 4.357, "c": 11.579}, "sites": [["Ba", "2a", 0, 0, 0], ["Sr", "2b", 0.5, 0, 0.2784], ["Pd", "2b", 0.5, 0, 0.5757], ["Pt", "2a", 0, 0, 0.7166]]}}, "values": {"formation_energy_eV_per_atom": -0.726, "energy_above_hull_meV_per_atom": 23, "cohesive_energy_eV_per_atom": 4.13, "band_gap_eV": 0.0, "states_at_fermi_level_per_eV_per_atom": 0.09, "unenhanced_sommerfeld_coefficient_mJ_per_K2_per_mol_of_atoms": 0.22, "density_g_per_cm3": 7.72, "volume_Å3_per_atom": 28.31, "magnetic_order": "none", "formation_energy_with_spin_orbit_eV_per_atom": -0.691, "band_gap_with_spin_orbit_eV": 0.0, "states_at_fermi_level_with_spin_orbit_per_eV_per_atom": 0.11, "dimensions_of_bonding": 3, "is_polar": true, "nearest_neighbours_Å": {"Pd–Pt": 2.81, "Sr–Pd": 3.17, "Ba–Pt": 3.25}, "neighbours": {"Ba": "3 Pt (1 at 3.25 and 2 at 3.28 Å), 4 Pd at 3.26 Å and 6 Sr (2 at 3.92 and 4 at 4.05 Å)", "Sr": "3 Pd (2 at 3.17 and 1 at 3.39 Å), 4 Pt at 3.23 Å and 6 Ba (2 at 3.92 and 4 at 4.05 Å)", "Pd": "2 Pt at 2.81 Å (110° apart), 3 Sr (2 at 3.17 and 1 at 3.39 Å) and 4 Ba at 3.26 Å", "Pt": "2 Pd at 2.81 Å (110° apart), 4 Sr at 3.23 Å and 3 Ba (1 at 3.25 and 2 at 3.28 Å)"}, "lowest_mixture_of_other_formulas": [{"formula": "BaPt", "space_group": "P6_3/mmc", "share_of_atoms": 0.5, "formation_energy_eV_per_atom": -0.893, "structure_is_from": "the Materials Project"}, {"formula": "SrPd", "space_group": "Cmcm", "share_of_atoms": 0.5, "formation_energy_eV_per_atom": -0.606, "structure_is_from": "the Materials Project"}], "energy_above_that_mixture_meV_per_atom": 23}, "notes_on_the_results": {"notes": ["The states at the Fermi level are averaged over about 0.1 eV. Its bands overlap so little that this average may be what gives it most of them, so they and the Sommerfeld coefficient are only rough.", "The formation energy is relative to bcc Ba, fcc Sr (ferromagnetic in r²SCAN, unlike the real metal; the moments lower that metal by about 8 meV per Sr atom), fcc Pd (ferromagnetic in r²SCAN, unlike the real metal; the moments lower that metal by about 10 meV per Pd atom) and fcc Pt.", "No moments survive from a start with parallel spins.", "It has no gap, as the valence and conduction bands overlap, by at least 0.10 eV.", "With spin–orbit coupling it has no gap, as the valence and conduction bands overlap by at least 0.09 eV. Without it there is none, as they overlap by at least 0.10 eV. The two overlaps come from different k-points, so a change in them needn't all be the coupling's.", "Its bands, in r²SCAN, touch or overlap only slightly, and that functional can close a real gap."]}, "run_times": {"relaxation_and_ground_state": ["The learned potential PET-MAD, first guess at the structure, which DFT may not use (4 atoms): 12 s on 4 vCPUs (AMD EPYC).", "Our DFT code, r²SCAN single point, 5 runs (4 atoms): from 7 s (120 k-points, light settings) to 13 s (384 k-points) on 4 vCPUs (AMD EPYC), summing to 52 s.", "Our DFT code, r²SCAN relaxation (4 atoms, 320 k-points, 5 steps): 20 s on 4 vCPUs (AMD EPYC).", "Our DFT code, r²SCAN single point with band energies, 2 runs (4 atoms, 200 k-points): 12 s (bands at 36 k-points) and 16 s (bands at 216 k-points) on 4 vCPUs (AMD EPYC).", "Our DFT code, r²SCAN single point with band energies (4 atoms, 200 k-points, bands at 1,047 k-points): 17 s on 16 vCPUs (AMD EPYC).", "Our DFT code, r²SCAN single point with density of states (4 atoms, 1,500 k-points): 53 s on 4 vCPUs (AMD EPYC).", "Our DFT code, r²SCAN+SOC single point with density of states (4 atoms, 1,500 k-points): 60 s on 16 vCPUs (AMD EPYC).", "Our DFT code, r²SCAN+SOC single point with band energies (4 atoms, 1,500 k-points, bands at 14 k-points): 30 s on 16 vCPUs (AMD EPYC).", "Together these used 40 vCPU-minutes."]}}